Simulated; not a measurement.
{"step": "CCHCHCHC* → CHCHCHC* + C*", "face": "Rh(111)", "about": "Part of a network of reactions for the thermal atomic layer deposition of Rh on itself. The slab was cut from the crystal at rev-vdW-DF2's lattice (a = 3.811 Å), and is 6.6 Å thick, with its lowest 50% of atoms held. In rev-vdW-DF2's tests of this slab with Cl, CO and an adatom, a finer k-mesh than the energies' moved an energy of adsorption by up to 0.01 eV (0.6%), a wider cell (where the site was the same) by 0.04 eV (2.1%), and more held layers by 0.06 eV (3.0%), where the percentages are of those energies' mean size. The clean slab has no moment in rev-vdW-DF2, but r²SCAN+rVV10 has a magnetic state that is 3 meV an atom lower, which isn't used.", "method": "Plane-wave PAW DFT in our DFT code. rev-vdW-DF2 made the structures and vibrations, from starts that learned potentials proposed, and r²SCAN+rVV10, optB88-vdW and RPBE are single points on those structures. optB88-vdW is close kin to rev-vdW-DF2, so their agreement shows little, and RPBE has no dispersion, so it binds large fragments too weakly. A star marks what is adsorbed. Each fragment is alone in its cell on a clean face, where a film that grows is crowded and rough. Energies are electronic, with no zero-point energy unless they say so. The slab is Rh64, with its lowest 32 atoms held, in a cell of 1.01 nm² by 25 Å, with a dipole correction. Its k-mesh is 2×2 shifted for structures and 3×3 shifted for energies, which are extrapolated from a Gaussian smearing of 0.2 eV. Each energy had a search for lower electronic states. rev-vdW-DF2's also tested for a magnet, and the other methods have spin only where it found one. Wavenumbers are with the slab held still, so by the reduced mass the stretch of a bond to one of its atoms is too low, by up to about half where that atom is much the lighter. Reactants and products are each at their lowest found, and apart, from runs that aren't among those timed here. Atoms count as bonded within 1.22 times the sum of their covalent radii plus 0.1 Å, and hollows of different stacking aren't told apart.", "search": "The learned potential PET-MAD began 18 scans and 40 guesses with the bonds half made, and refined the lowest, which it also tried at 24 other places. Another learned potential climbed from 32 copies of the lowest tops. DFT tried 2 of the lowest paths, and a lower one may exist. Moves between sites and conformers are taken to be faster than the step. One calculator jumped between all these structures, which is the likely cause of any warning on its trajectory's energy.", "known_errors": ["Against 15 barriers of small molecules on Ru, Rh, Ir and NiAl, derived from measurements (three are those of functionals that match molecular beams, one of them RPBE), the mean absolute error was 0.41 eV (46% of the mean size) in rev-vdW-DF2, 0.50 (55%) in r²SCAN+rVV10, 0.35 (39%) in optB88-vdW and 0.16 (18%) in RPBE. On average rev-vdW-DF2 put the 7 from the gas 0.56 eV (77%) too low, the 5 splittings on the surface 0.29 eV (31%) too low and the 3 recombinations 0.28 eV (22%) too high. In rev-vdW-DF2, 29 differences between them of over 0.2 eV (0.87 on average) were 58% off, and 86% had the right sign. So rev-vdW-DF2 missed our pass mark (0.2 eV and 25%, with differences under 50% off and 85% right in sign). RPBE met it. Trends between faces are barely tested. No measured case had a halogen, a precursor or a large ligand, or was on Mo or a silicide.", "A random 162 steps were searched again on PET-MAD alone, about three times as hard and from another seed. In rev-vdW-DF2 its top was over 0.1 eV lower (about 14% of a typical barrier) in 24, and that much higher in 11. Only 10 of the lower ones were converged saddles that lead to the products, and those were at most 0.5 eV lower.", "As a test of the program alone, VASP made r²SCAN+rVV10 single points on the same structures for 1099 steps of smaller fragments without spin. Its barriers differed from our DFT code's by a mean 0.004 eV (0.6% of their mean size), and by at most 0.03."], "outcome": "The top is a saddle that was converged on DFT's forces, with a negative curvature along its mode. DFT relaxations from its two sides gave the structures before and after it. Those could stop at 0.05 eV/Å, so either may be a shelf and no true minimum.", "top_above_the_reactants_eV": {"rev-vdW-DF2": 1.68, "r²SCAN+rVV10": 1.68, "optB88-vdW": 1.69, "RPBE": 1.72, "range": "0.04 eV, 2% of their mean size (0.01 eV without RPBE)"}, "reaction_energy_eV": {"rev-vdW-DF2": 0.58, "r²SCAN+rVV10": 0.44, "optB88-vdW": 0.71, "RPBE": 0.76, "range": "0.32 eV, 51% of their mean size (0.27 eV without RPBE)", "signs": "agree"}, "rates": {"about": "By transition-state theory, at kT/h over the highest in free energy of the top and the two sides, with no tunnelling, diffusion or count of equivalent paths. Where two fragments meet, a constant is per site, and is to be multiplied by both coverages. The adsorbate's atoms vibrate harmonically on a rigid slab, with imaginary modes and those under 50 cm⁻¹ raised to that, which understates the entropy of what is loosely bound.", "°C": [200, 300, 400], "forward": {"rev-vdW-DF2_zero_point_change_to_the_top_eV": -0.07, "rev-vdW-DF2_prefactor_over_the_top_at_300_°C_per_s": "3.1e+12", "log10_rate_constant_per_s": {"rev-vdW-DF2": [-4.7, -1.6, 0.5], "r²SCAN+rVV10": [-4.7, -1.7, 0.5], "optB88-vdW": [-4.8, -1.8, 0.4], "RPBE": [-5.2, -2.0, 0.2], "range": [0.5, 0.4, 0.3], "range_without_RPBE": [0.1, 0.2, 0.1]}}, "backward": {"rev-vdW-DF2_zero_point_change_to_the_top_eV": 0.02, "rev-vdW-DF2_prefactor_over_the_top_at_300_°C_per_s": "7.7e+12", "log10_rate_constant_per_s": {"rev-vdW-DF2": [0.9, 3.0, 4.5], "r²SCAN+rVV10": [-0.6, 1.8, 3.4], "optB88-vdW": [2.2, 4.1, 5.4], "RPBE": [2.4, 4.3, 5.6], "range": [3.0, 2.5, 2.2], "range_without_RPBE": [2.8, 2.3, 2.0]}}}, "in_rev-vdW-DF2": {"apart": {"CCHCHCHC*": "C to 3 Rh (×2); C to 1 Rh (×2)", "C*": "C to 3 Rh", "CHCHCHC*": "C to 3 Rh (×2); C to 1 Rh (×2)"}, "along_the_path": {"before": {"eV_against_the_top_on_the_structures_mesh": -1.7, "parting_C6–C8_Å": 1.42, "bonded": "C to 3 Rh (×2); C to 1 Rh (×2)"}, "top": {"eV_against_the_top_on_the_structures_mesh": 0.0, "parting_C6–C8_Å": 2.31, "bonded": "C to 3 Rh (×2); C to 1 Rh (×2)"}, "after": {"eV_against_the_top_on_the_structures_mesh": -0.48, "parting_C6–C8_Å": 2.97, "bonded": "C to 3 Rh (×2); C to 1 Rh (×2); C to 2 Rh"}}, "at_the_top": {"bonds_to_the_slab_Å": {"C1–Rh(s)": [1.96, 1.98, 2.02], "C2–Rh(s)": [2.27], "C6–Rh(s)": [2.03], "C8–Rh(s)": [1.85, 1.92, 1.96]}, "own_bonds_Å": {"C1–C2": 1.42, "C2–H3": 1.1, "C2–C4": 1.45, "C4–H5": 1.1, "C4–C6": 1.37, "C6–H7": 1.09}, "bader_charge_e": -0.7, "bader_charges_e": {"C1": -0.32, "C2": -0.06, "H3": 0.06, "C4": 0.0, "H5": 0.04, "C6": -0.14, "H7": 0.06, "C8": -0.35}, "work_function_eV": {"clean": 5.43, "with_it": 4.9}, "d_band_centre_of_the_bonded_atoms_when_clean_eV": -1.77, "largest_move_of_a_slab_atom_Å": 0.19, "wavenumbers_cm-1": "150i 190 208 321 351 417 475 484 514 548 584 675 738 843 885 956 1107 1176 1249 1334 1461 3007 3029 3047", "structure_Å": "C1 0.00 0.00 1.28; C2 -0.90 -0.54 2.24; H3 -1.50 0.18 2.80; C4 -0.86 -1.89 2.78; H5 -1.25 -2.00 3.80; C6 -0.44 -3.02 2.14; H7 -0.35 -3.95 2.71; C8 1.55 -2.45 1.13; Rh(s) -1.38 -0.80 0.04; Rh(s) 1.44 -0.79 0.17; Rh(s) 0.06 1.57 0.11; Rh(s) 0.03 -3.20 0.17; Rh(s) 2.87 -3.21 0.08"}}, "run_times": ["a search for a fragment's poses with the learned potential PET-MAD (72 atoms): 405 s on 16 vCPUs (AMD EPYC).", "a search for a step's saddles with the learned potential PET-MAD (72 atoms): 404 s on 16 vCPUs (AMD EPYC).", "rev-vdW-DF2 search for a saddle and its ends in our DFT code, with the learned potential PET-MAD choosing the steps (72 atoms): 602 s on 16 vCPUs (AMD EPYC).", "rev-vdW-DF2 relaxation of a slab in our DFT code (64 atoms): 27 s on 16 vCPUs (AMD EPYC).", "rev-vdW-DF2 single point on a slab in our DFT code, with a search for lower electronic states, 3 runs (64 to 72 atoms): 18 to 269 s each on 16 vCPUs (AMD EPYC).", "r²SCAN+rVV10 single point on a slab in our DFT code, with a search for lower electronic states, 2 runs (64 to 72 atoms): 101 to 149 s each on 16 vCPUs (AMD EPYC).", "optB88-vdW single point on a slab in our DFT code, with a search for lower electronic states, 2 runs (64 to 72 atoms): 40 to 54 s each on 16 vCPUs (AMD EPYC).", "RPBE single point on a slab in our DFT code, with a search for lower electronic states, 2 runs (64 to 72 atoms): 29 to 36 s each on 16 vCPUs (AMD EPYC).", "searches for saddles and their ends with a learned potential, and not DFT (72 atoms): 31 s on one shared H100.", "rev-vdW-DF2 force constants of an adsorbate by finite differences in our DFT code, 2 runs (72 atoms): 305 to 349 s each on 16 vCPUs (AMD EPYC)."]}